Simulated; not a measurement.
{"material": "amorphous In₁₂Ge₁₁Te₇₇", "nominal_atomic_percent": {"Ge": 11.0, "In": 12.0, "Te": 77.0}, "how_its_cells_were_made": "A learned potential (a NEP) cooled 6 melts of about 100 atoms (starting temperature 1200 K) at 0.7 K/ps, under 0.3 GPa, and another, PET-MAD, annealed them. VASP, in r²SCAN+rVV10 without spin, then relaxed each glass's atoms and volume at 0 K. The melts were cooled under a load, which was chosen to bring six trial glasses near their measured densities. So fast a quench leaves more disorder than a real glass has, and the composition may really crystallise or unmix.", "cell": "Number 5 of 6. One cell's values scatter about the glass's.", "atoms_in_the_cell": {"Ge": 11, "In": 12, "Te": 77}, "structure": {"method": "A learned potential's quench, last relaxed in r²SCAN+rVV10 by our DFT code.", "cubic_cell_side_angstrom": 15.114, "positions_angstrom": {"Ge": [[4.45, 1.14, 3.09], [13.8, 0.23, 1.71], [2.01, 13.89, 0.89], [3.05, 10.44, 14.1], [14.33, 3.69, 14.99], [10.6, 13.34, 14.27], [7.79, 14.96, 4.05], [6.39, 4.5, 0.08], [9.25, 3.99, 12.68], [12.49, 3.29, 3.26], [7.82, 2.36, 6.28]], "In": [[12.9, 0.01, 5.51], [13.61, 12.2, 12.25], [14.02, 6.0, 8.79], [1.72, 10.63, 9.87], [3.66, 3.33, 12.12], [1.62, 6.96, 11.98], [6.96, 1.03, 12.39], [7.26, 8.67, 13.66], [3.55, 11.46, 4.95], [5.43, 9.37, 2.68], [10.78, 9.09, 4.54], [11.55, 13.73, 9.15]], "Te": [[14.12, 7.92, 11.84], [1.77, 13.62, 4.58], [12.16, 2.27, 0.75], [6.41, 11.21, 4.6], [1.85, 3.15, 8.83], [9.65, 1.49, 12.25], [14.95, 9.74, 6.04], [3.28, 7.03, 0.7], [3.05, 3.09, 2.0], [8.74, 11.36, 7.97], [4.44, 13.99, 1.78], [11.28, 5.06, 11.43], [13.3, 6.13, 5.26], [11.75, 7.98, 7.15], [1.3, 8.97, 0.25], [5.65, 6.24, 13.25], [9.25, 12.42, 12.13], [13.77, 7.14, 1.51], [2.99, 8.91, 3.92], [2.46, 12.95, 13.6], [8.98, 4.5, 0.13], [14.46, 9.24, 9.32], [11.52, 11.29, 10.6], [11.81, 11.77, 0.91], [11.13, 3.77, 7.1], [9.11, 2.6, 8.64], [7.43, 9.9, 11.02], [3.76, 11.24, 7.94], [5.28, 4.94, 2.44], [3.96, 0.95, 5.68], [5.48, 12.57, 10.78], [12.91, 12.62, 6.86], [0.66, 13.18, 10.57], [10.32, 7.65, 11.31], [8.83, 14.11, 8.54], [10.16, 11.85, 5.62], [10.14, 1.06, 4.56], [7.87, 12.9, 2.49], [7.22, 4.92, 11.28], [5.54, 10.53, 0.01], [11.51, 14.1, 3.12], [1.88, 3.99, 6.1], [1.12, 1.21, 0.45], [9.07, 7.55, 8.09], [0.54, 13.54, 7.78], [6.56, 13.52, 13.25], [14.8, 1.44, 3.98], [13.29, 1.99, 7.72], [12.7, 14.62, 13.32], [1.5, 1.54, 11.68], [10.96, 5.94, 3.18], [12.87, 5.88, 14.29], [1.93, 5.12, 14.1], [9.39, 9.6, 1.84], [14.75, 4.87, 2.84], [4.29, 5.35, 5.7], [5.28, 2.27, 14.32], [13.51, 9.76, 3.72], [14.73, 3.53, 12.24], [4.5, 8.63, 7.38], [13.41, 10.19, 14.24], [7.51, 7.56, 2.25], [6.89, 1.98, 2.89], [5.52, 1.88, 10.12], [3.85, 14.75, 10.05], [8.85, 14.82, 0.39], [6.47, 14.96, 6.43], [3.42, 9.22, 11.74], [3.13, 5.36, 9.98], [8.94, 5.09, 4.91], [12.81, 0.87, 10.24], [7.98, 7.65, 5.47], [0.44, 12.45, 2.44], [0.75, 7.02, 6.24], [10.02, 8.46, 14.06], [6.17, 4.24, 7.34], [6.14, 7.81, 9.54]]}}, "density": {"method": "The volume that VASP's r²SCAN+rVV10 gave after the learned potential's quench.", "known_error": "It was about 4% under the measured density in 32 chalcogenide glasses and films.", "g_per_cm3": 5.77}, "thermal_conductivity": {"method": "Calculated by the harmonic theory of Allen and Feldman, in r²SCAN+rVV10 without spin, by our plane-wave PAW DFT code. That relaxed the cell's atoms again at its volume, to 0.003 eV/Å, and found its force constants by perturbation theory, at 300 eV and Γ. They were interpolated to 4×4×4 wavevectors, with the long-ranged forces of the Born charges. A mode's diffusivity sums its couplings to the others by the heat flux, and we gave that sum's delta function a Gaussian's standard deviation of 0.26 meV, which is four spacings of the lower half of the modes. The modes have Bose–Einstein statistics, and the structure is frozen at every temperature. Anharmonicity, the long free paths of sound waves, any electrons' heat and a film's interfaces are left out.", "known_error": "It usually reads low, and it failed its check on changes. For about 35 chalcogenide glasses and films at room temperature, it gave a median of about 0.75 of the measured value, and 0.6 to 1.15 for eight in ten. Most bulk selenides read about 0.7, as did Ge₂Sb₂Te₅, the best-measured film, while one laboratory's films and two Te-rich glasses mostly read high. It followed the changes among bulk Ge–Ga–Se glasses, but among like tellurides it did worse than assuming none. Other temperatures are unchecked, and many such glasses soften or crystallise below 600 K.", "at_300_k_w_per_m_k": 0.138, "along_x_y_and_z_at_300_k_w_per_m_k": [0.138, 0.134, 0.143], "by_temperature_w_per_m_k": {"100 K": 0.131, "150 K": 0.135, "200 K": 0.137, "250 K": 0.138, "300 K": 0.138, "400 K": 0.139, "500 K": 0.139, "600 K": 0.139}}, "dielectric_response": {"method": "Perturbation theory in r²SCAN+rVV10 by our DFT code, on one shifted k-point, with the ions' part from the harmonic modes at Γ. One soft mode can dominate that part in a cell.", "known_error": "These weren't checked against measurements, and defect levels in a quenched cell's gap can inflate them. In 99 chalcogenide cells the electronic constant was a median 6% above that of a method in VASP, and the static one 9%. In this cell, the program warned that the k-points may be too few for this response.", "electronic_dielectric_constant": 19.8, "static_dielectric_constant": 42.5, "mean_born_charges_e": {"Ge": 2.28, "In": 3.0, "Te": -0.79}}, "run_times": ["r²SCAN+rVV10 relaxation, perturbation theory with a field and Allen–Feldman sums in our DFT code (100 atoms): 3,206 s on 16 vCPUs (AMD EPYC)."]}